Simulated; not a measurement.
{"formula": "TiMn4Pt15", "space_group": "P4/mmm", "property": "relaxed structure and formation energy", "method": {"name": "r²SCAN", "program": "our DFT code", "known_error": "On magnetic metals in our tests, it missed measured formation enthalpies by 0.08 eV per atom and volumes by 2% on average. Its competing phases and elements may have used any of our builds. Put on one zero, their energies agreed within 0.13 meV per atom in nine of ten, but about one magnetic run in fifty ended in another state."}, "notes": ["A learned potential took the relaxation's first steps, and DFT finished it. No distortion of lower symmetry was looked for, except any that an order of spins or orbitals brings, so the crystal may be unstable against one.", "The values with spin–orbit coupling rest on a further run, with no atom moved and the spins started along c. All the others leave it out. In our tests on six compounds, our DFT code and VASP differed by 0.01 eV per atom on average in the coupling's effect on the formation energy.", "The hull is built from a list of measured and predicted phases of these elements, in the same method. Most of those were relaxed by a learned potential and then loosely by DFT, which in a few left the potential's cell as it was.", "In our tests the cohesive energies of 22 transition metals missed by 0.4 eV per atom on average, and a compound carries its elements' errors in proportion.", "The states at the Fermi level are averaged over about 0.1 eV.", "A label such as Mn1 counts that element's sites, in the structure's order.", "The formation energy is relative to ω-Ti (lower in r²SCAN than its usual form), antiferromagnetic δ-Mn (lower in r²SCAN than its usual form) and fcc Pt.", "Our list of phases has no other structure of this formula, so none was compared.", "r²SCAN can give a metal moments that are too large, or that the real one lacks, and can choose the wrong order."], "caution": "Some of these results are doubtful; see the notes after them.", "values": {"formation_energy_eV_per_atom": -0.606, "energy_above_hull_meV_per_atom": 2, "cohesive_energy_eV_per_atom": 5.75, "band_gap_eV": 0.0, "states_at_fermi_level_per_eV_per_atom": 0.7, "unenhanced_sommerfeld_coefficient_mJ_per_K2_per_mol_of_atoms": 1.66, "density_g_per_cm3": 17.72, "volume_Å3_per_atom": 14.97, "magnetic_order": "ferromagnetic", "kind_of_order_is_decided_in_this_method": false, "net_moment_μB_per_formula_unit": 18.61, "formation_energy_with_spin_orbit_eV_per_atom": -0.583, "band_gap_with_spin_orbit_eV": 0.0, "states_at_fermi_level_with_spin_orbit_per_eV_per_atom": 0.74, "dimensions_of_bonding": 3, "is_polar": false, "nearest_neighbours_Å": {"Mn–Pt": 2.75, "Pt–Pt": 2.75, "Ti–Pt": 2.75}, "neighbours": {"Ti": "12 Pt (8 at 2.75 and 4 at 2.77 Å) [cuboctahedron]", "Mn1 and Mn2": "12 Pt at 2.75 to 2.81 Å [cuboctahedron]", "Pt1": "8 Pt at 2.75 Å and 4 Ti at 2.77 Å [cuboctahedron]", "Pt2, Pt3, Pt4 and Pt6": "4 Mn at 2.75 to 2.77 Å and 8 Pt at 2.76 to 2.78 Å [cuboctahedron]", "Pt5": "2 Ti at 2.75 Å, 8 Pt (2 at 2.75, 4 at 2.77 and 2 at 2.78 Å) and 2 Mn at 2.81 Å [cuboctahedron]"}, "shortest_distances_of_other_pairs_Å": {"Mn–Mn": 3.88, "Ti–Ti": 3.91, "Ti–Mn": 3.94}, "lowest_mixture_of_other_formulas": [{"formula": "MnPt3", "space_group": "Pm-3m", "share_of_atoms": 0.6, "formation_energy_eV_per_atom": -0.515, "structure_is_from": "the Materials Project"}, {"formula": "TiMnPt6", "space_group": "P4/mmm", "share_of_atoms": 0.4, "formation_energy_eV_per_atom": -0.748, "structure_is_from": "Alexandria"}], "energy_above_that_mixture_meV_per_atom": 2}, "structure": {"cell": {"a": 3.912, "c": 19.556}, "sites": [["Ti", "1a", 0, 0, 0], ["Mn", "2g", 0, 0, 0.2016], ["Mn", "2g", 0, 0, 0.4002], ["Pt", "1c", 0.5, 0.5, 0], ["Pt", "2e", 0, 0.5, 0.5], ["Pt", "2h", 0.5, 0.5, 0.1996], ["Pt", "2h", 0.5, 0.5, 0.4001], ["Pt", "4i", 0, 0.5, 0.0985], ["Pt", "4i", 0, 0.5, 0.3003]], "relaxed_in": "r²SCAN", "before_relaxation": {"source": "a guess, made by putting other elements into another crystal's structure, and relaxing or resizing it with learned potentials", "space_group": "P4/mmm", "cell": {"a": 3.916, "c": 19.559}, "sites": [["Ti", "1a", 0, 0, 0], ["Mn", "2g", 0, 0, 0.2007], ["Mn", "2g", 0, 0, 0.3998], ["Pt", "1c", 0.5, 0.5, 0], ["Pt", "2e", 0, 0.5, 0.5], ["Pt", "2h", 0.5, 0.5, 0.1994], ["Pt", "2h", 0.5, 0.5, 0.3999], ["Pt", "4i", 0, 0.5, 0.0985], ["Pt", "4i", 0, 0.5, 0.2997]]}}, "notes_on_the_results": {"notes": ["The relaxed crystal is itself among the listed phases, one built by analogy with a form of TiMn₄Ni₁₅.", "The magnetic order is undecided, since the lowest states are too close to rank with confidence."]}, "run_times": {"relaxation_and_ground_state": ["The learned potential PET-OMat, first guess at the structure, which DFT may not use (20 atoms): 12 s on 4 vCPUs (AMD EPYC).", "Our DFT code, r²SCAN single point (20 atoms, 32 k-points, spin-polarised): 18 s on 4 vCPUs (Intel Xeon).", "Our DFT code, r²SCAN single point, 33 runs (spin-polarised): from 11 s (20 atoms, 128 k-points, light settings) to 1.7 min (80 atoms, 32 k-points, light settings) on 16 vCPUs, summing to 21 min.", "Our DFT code, r²SCAN relaxation, 3 runs (spin-polarised, 4 steps): from 18 s (20 atoms, 128 k-points) to 2.0 min (40 atoms, 392 k-points) on 16 vCPUs (AMD EPYC), summing to 3.3 min.", "Our DFT code, r²SCAN single point with band energies (20 atoms, 784 k-points, bands at 96 k-points, spin-polarised): 66 s on 16 vCPUs (AMD EPYC).", "Our DFT code, r²SCAN single point with density of states (20 atoms, 98 k-points, 784-point k-mesh for the density of states, spin-polarised): 47 s on 16 vCPUs (Intel Xeon).", "Our DFT code, r²SCAN+SOC single point with density of states (20 atoms, 98 k-points, 784-point k-mesh for the density of states): 2.5 min on 16 vCPUs (Intel Xeon).", "Together these used 7.7 vCPU-hours."]}}